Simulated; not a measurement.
{"formula": "Ga2Se2S", "space_group": "Cc", "property": "dielectric response", "method": {"name": "r²SCAN perturbation theory, at 0 K", "program": "dft", "known_error": "In our tests against measurements, in r²SCAN, electronic permittivities of main-group and closed-shell compounds were typically 4% too high (65 crystals), and static ones under 20 were 4% off (85, mostly measured at room temperature)."}, "notes": ["The indices and the reflectance, at normal incidence, hold well below the gap and above the vibrations, and the polarisability is by Clausius and Mossotti's relation. A single permittivity is a mean over directions, and the single index and the reflectance follow from the mean electronic permittivity. The principal indices are listed lowest first, and the birefringence is their spread.", "Tensors have x along a and y in the plane of a and b, and a Born tensor is that of the atom at its site's listed position, with a row for each direction of the field. An element's sites are numbered in the structure's order.", "The listed frequencies are harmonic, at Γ and transverse, with each degenerate set given once. Stability away from Γ wasn't calculated.", "The static permittivity is for a cell that keeps its shape, so it leaves out any part from a piezoelectric strain.", "The remaining notes are on the crystal's structure and ground state.", "The gap in r²SCAN is typically 20 to 30% too narrow, by our tests."], "caution": "Some of these results are doubtful; see the notes after them.", "values": {"static_permittivity": 9.97, "electronic_permittivity": 6.25, "ionic_permittivity": 3.72, "refractive_index": 2.5, "principal_refractive_indices": [2.459, 2.514, 2.527], "birefringence": 0.069, "reflectance_below_the_gap": 0.184, "electronic_polarisability_Å3_per_formula_unit": 18.5, "static_permittivity_tensor": [[9.25, 0, -1.41], [0, 9.86, 0], [-1.41, 0, 10.8]], "electronic_permittivity_tensor": [[6.07, 0, -0.09], [0, 6.32, 0], [-0.09, 0, 6.36]], "born_charges_e": [{"site": "Ga1", "mean": 2.67, "tensor": [[2.56, 0.38, 0.07], [-0.67, 2.74, 0.3], [-0.34, 0.32, 2.7]]}, {"site": "Ga2", "mean": 2.62, "tensor": [[2.55, 0.51, -0.34], [-0.61, 2.63, 0.05], [0, 0.48, 2.69]]}, {"site": "Se1", "mean": -1.73, "tensor": [[-1.18, -0.57, 0.52], [-0.49, -2.04, -0.1], [0.37, -0.15, -1.98]]}, {"site": "Se2", "mean": -1.5, "tensor": [[-1.39, -0.55, -0.14], [-0.48, -2.08, 0.07], [-0.08, 0, -1.04]]}, {"site": "S", "mean": -2.05, "tensor": [[-2.54, 0.13, -0.11], [0.03, -1.25, 0.46], [0.05, 0.5, -2.37]]}], "infrared_active_frequencies_cm-1": [53, 64, 67, 77, 86, 97, 109, 110, 121, 123, 150, 170, 208, 212, 214, 219, 226, 238, 265, 271, 281, 283, 295, 304, 327, 333, 333], "permittivity_that_each_adds": [0.59, 0.01, 0.2, 0.18, 0.02, 0.0, 0.02, 0.08, 0.0, 0.06, 0.18, 0.09, 0.09, 0.34, 0.24, 0.24, 0.07, 0.08, 0.0, 0.15, 0.04, 0.18, 0.05, 0.36, 0.0, 0.02, 0.4], "other_optical_frequencies_cm-1": [], "highest_polar_longitudinal_frequency_cm-1": 367}, "structure": {"cell": {"a": 11.568, "b": 6.802, "c": 7.22, "beta": 120.88}, "sites": [["Ga", "4a", 0, 0.061, 0], ["Ga", "4a", 0.1659, 0.4024, 0.4962], ["Se", "4a", 0.0278, 0.4108, 0.1043], ["Se", "4a", 0.209, 0.0944, 0.6601], ["S", "4a", 0.3668, 0.4253, 0.1241]], "relaxed_in": "r²SCAN", "starting_structure": "a calculated one from the Open Quantum Materials Database"}, "ground_state": {"method": "r²SCAN", "program": "dft", "energy_above_hull_meV_per_atom": 8, "magnetic_order": "none"}, "notes_on_the_results": {"notes": ["The k-mesh may be coarse for the vibrations. It wasn't refined further, since a small error in their forces would change the static permittivity by under 4%.", "Of the 3.72 that the ions add to the mean permittivity, 0.59 comes from the vibration at 53 cm⁻¹ (kinetic energy 84% Se and 16% Ga), 0.40 from that at 333 cm⁻¹ (82% S and 18% Ga) and 0.36 from that at 304 cm⁻¹ (62% S and 33% Ga). The polar vibrations' mean frequency, weighted by what each adds and taken over inverse squares, is 103 cm⁻¹.", "The lowest optical vibration's kinetic energy is 84% Se and 16% Ga, and the highest one's 82% S and 18% Ga."]}, "run_times": {"this_property": ["r²SCAN DFPT Γ-point phonons, permittivity and Born charges with their ground state (10 atoms, 4×4×4 k-mesh, further k-points of its own for the field's response): 61 s on 16 vCPUs (AMD EPYC)."]}}